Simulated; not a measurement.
{"formula": "ZnPd3O6", "space_group": "Cmmm", "property": "electronic permittivity and Born charges", "method": {"name": "HSE06 perturbation theory, with the ions held, on the structure from r²SCAN", "program": "dft", "known_error": "In our tests of HSE06 on 19 crystals without moments, the electronic permittivity was typically 2% from the measured one, and at worst 35% too low."}, "notes": ["The indices and the reflectance, at normal incidence, hold well below the gap and above the vibrations, and the polarisability is by Clausius and Mossotti's relation. A single permittivity is a mean over directions, and the single index and the reflectance follow from the mean electronic permittivity. The principal indices are listed lowest first, and the birefringence is their spread.", "Tensors have x along a and y in the plane of a and b, and a Born tensor is that of the atom at its site's listed position, with a row for each direction of the field. An element's sites are numbered in the structure's order.", "The structure's stability wasn't tested in HSE06.", "The remaining notes are on the crystal's structure and ground state.", "The gap of an oxide of Zn, Cd, In or tetravalent Sn in r²SCAN is often half the real one."], "caution": "Some of these results are doubtful; see the notes after them.", "structure": {"cell": {"a": 7.117, "b": 9.905, "c": 3.112}, "sites": [["Zn", "2a", 0, 0, 0], ["Pd", "2b", 0.5, 0, 0], ["Pd", "4f", 0.25, 0.25, 0.5], ["O", "4j", 0, 0.15, 0.5], ["O", "8p", 0.2085, 0.3731, 0]], "relaxed_in": "r²SCAN", "starting_structure": "a calculated one from the Open Quantum Materials Database"}, "values": {"electronic_permittivity": 9.47, "refractive_index": 3.08, "principal_refractive_indices": [2.905, 3.056, 3.259], "birefringence": 0.353, "reflectance_below_the_gap": 0.26, "electronic_polarisability_Å3_per_formula_unit": 19.3, "electronic_permittivity_tensor": [[9.34, 0, 0], [0, 8.44, 0], [0, 0, 10.6]], "born_charges_e": [{"site": "Zn", "mean": 2.56, "tensor": [[1.86, 0, 0], [0, 3.61, 0], [0, 0, 2.2]]}, {"site": "Pd1", "mean": 0.77, "tensor": [[2.05, 0, 0], [0, 1.43, 0], [0, 0, -1.15]]}, {"site": "Pd2", "mean": 3.42, "tensor": [[2.84, 1.76, 0], [0.78, 1.67, 0], [0, 0, 5.74]]}, {"site": "O1", "mean": -1.84, "tensor": [[-3.3, 0, 0], [0, -1.39, 0], [0, 0, -0.82]]}, {"site": "O2", "mean": -1.62, "tensor": [[-0.75, 0.58, 0], [0.64, -1.4, 0], [0, 0, -2.72]]}]}, "ground_state": {"method": "r²SCAN", "program": "dft", "energy_above_hull_meV_per_atom": 0, "magnetic_order": "none"}, "notes_on_the_results": {"notes": ["Where the gap without exact exchange is narrow or closed, as it is here, HSE06's electronic permittivity can be far off."]}, "run_times": {"this_property": ["HSE06 single point (10 atoms, 72 k-points): 11 s on 16 vCPUs (AMD EPYC).", "HSE06 DFPT permittivity and Born charges with their ground state (10 atoms, 72 k-points, 288-point k-mesh for the field's response in a reduced basis, 768-point k-mesh for the sum of the electric susceptibility, 16-point k-mesh for the exact exchange in that response): 17 min on 16 vCPUs (AMD EPYC).", "Together these used 4.7 vCPU-hours."]}}